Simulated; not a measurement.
{"formula": "C9H6F3N", "space_group": "P2_1/c", "property": "electric field gradients and quadrupole couplings", "method": {"name": "r²SCAN+rVV10", "program": "dft", "known_error": "In our tests on 74 crystals, 83 quadrupole couplings of various elements lay typically 10% from the measured ones, and within 25% four times in five, though small ones can be far off."}, "notes": ["The gradients are for atoms at rest. Vzz is the tensor's principal value of largest size. A coupling is the size of eQVzz/h, for the isotope's tabulated quadrupole moment Q (Stone, IAEA, INDC(NDS)-0833, 2021). A site's number counts its element's sites in the structure's order.", "Our tests had no ²H, and no ¹⁴N in a molecule. Where water or a CH₃, NH₃ or NH₄ group turns, a measured coupling is an average, and can be far smaller.", "The remaining notes are on the crystal's structure and ground state.", "In a crystal of molecules, the gap in r²SCAN+rVV10 was typically 35 to 45% narrower than by G₀W₀ in our tests."], "structure": {"cell": {"a": 11.512, "b": 5.53, "c": 16.153, "beta": 133.32}, "sites": [["C", "4e", 0.0643, 0.1864, 0.3758], ["C", "4e", 0.1446, 0.0818, 0.9181], ["C", "4e", 0.1779, 0.1445, 0.09], ["C", "4e", 0.2089, 0.0121, 0.0337], ["C", "4e", 0.2339, 0.0647, 0.1936], ["C", "4e", 0.2982, 0.7004, 0.5828], ["C", "4e", 0.3196, 0.65, 0.7404], ["C", "4e", 0.3531, 0.7176, 0.1855], ["C", "4e", 0.3815, 0.7339, 0.8524], ["H", "4e", 0.0608, 0.5574, 0.356], ["H", "4e", 0.1082, 0.1904, 0.5531], ["H", "4e", 0.2082, 0.1698, 0.236], ["H", "4e", 0.2407, 0.0845, 0.9193], ["H", "4e", 0.3234, 0.6967, 0.0396], ["H", "4e", 0.4206, 0.551, 0.2225], ["N", "4e", 0.0005, 0.0016, 0.342], ["F", "4e", 0.2889, 0.6615, 0.8705], ["F", "4e", 0.3941, 0.5233, 0.3637], ["F", "4e", 0.4699, 0.1465, 0.5593]], "relaxed_in": "r²SCAN+rVV10", "starting_structure": "a measured one from the Crystallography Open Database"}, "values": {"sites": {"C1": {"Vzz_1e21_V_per_m2": -3.9, "asymmetry": 0.02}, "C2": {"Vzz_1e21_V_per_m2": 2.03, "asymmetry": 0.42}, "C3": {"Vzz_1e21_V_per_m2": 2.86, "asymmetry": 0.06}, "C4": {"Vzz_1e21_V_per_m2": 2.6, "asymmetry": 0.78}, "C5": {"Vzz_1e21_V_per_m2": 3.15, "asymmetry": 0.15}, "C6": {"Vzz_1e21_V_per_m2": 2.88, "asymmetry": 0.08}, "C7": {"Vzz_1e21_V_per_m2": -1.9, "asymmetry": 0.61}, "C8": {"Vzz_1e21_V_per_m2": 3.08, "asymmetry": 0.15}, "C9": {"Vzz_1e21_V_per_m2": -4.26, "asymmetry": 0.02}, "H1": {"Vzz_1e21_V_per_m2": 2.61, "asymmetry": 0.04, "isotope": "2H", "quadrupole_coupling_size_MHz": 0.18, "highest_NQR_line_MHz": 0.137}, "H2": {"Vzz_1e21_V_per_m2": 2.84, "asymmetry": 0.07, "isotope": "2H", "quadrupole_coupling_size_MHz": 0.196, "highest_NQR_line_MHz": 0.15}, "H3": {"Vzz_1e21_V_per_m2": 2.84, "asymmetry": 0.05, "isotope": "2H", "quadrupole_coupling_size_MHz": 0.196, "highest_NQR_line_MHz": 0.149}, "H4": {"Vzz_1e21_V_per_m2": 2.69, "asymmetry": 0.06, "isotope": "2H", "quadrupole_coupling_size_MHz": 0.186, "highest_NQR_line_MHz": 0.142}, "H5": {"Vzz_1e21_V_per_m2": 2.86, "asymmetry": 0.07, "isotope": "2H", "quadrupole_coupling_size_MHz": 0.198, "highest_NQR_line_MHz": 0.152}, "H6": {"Vzz_1e21_V_per_m2": 2.84, "asymmetry": 0.06, "isotope": "2H", "quadrupole_coupling_size_MHz": 0.196, "highest_NQR_line_MHz": 0.15}, "N": {"Vzz_1e21_V_per_m2": -7.88, "asymmetry": 0.09, "Vzz_axis": "towards a neighbouring C", "isotope": "14N", "quadrupole_coupling_size_MHz": 3.89, "highest_NQR_line_MHz": 3.01}, "F1": {"Vzz_1e21_V_per_m2": 27.2, "asymmetry": 0.05}, "F2": {"Vzz_1e21_V_per_m2": 27.2, "asymmetry": 0.05}, "F3": {"Vzz_1e21_V_per_m2": 27.0, "asymmetry": 0.05}}}, "ground_state": {"method": "r²SCAN+rVV10", "program": "dft", "energy_above_hull_meV_per_atom": 321, "magnetic_order": "none"}, "notes_on_the_results": {"notes": ["Among the atoms of N, Vzz lies along 2 different directions.", "By Löwdin's projections, N's p orbital along the axis of Vzz holds 1.50 electrons, and the two across it 1.12 each on average. These counts move charge from anions to cations, so they compare only between sites with like neighbours, and to about 0.03 electron. In our tests such counts followed large changes of a gradient, but not always those of about 10%.", "The remaining notes are on the crystal's structure and ground state.", "Its volume ends 7% smaller than in the measured structure from which it began. The calculation leaves out thermal and zero-point expansion."]}, "run_times": {"this_property": ["r²SCAN+rVV10 single point with electric field gradients (76 atoms, 60 k-points): 33 s on 16 vCPUs (Intel Xeon).", "r²SCAN+rVV10 single point (76 atoms, 60 k-points): 79 s on 16 vCPUs (Intel Xeon).", "Together these used 30 vCPU-minutes."]}}